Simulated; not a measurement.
{"formula": "Ba3Si2B6O16", "space_group": "P-1", "property": "quasiparticle band gap", "method": {"name": "G₀W₀ from r²SCAN, without phonons or spin–orbit coupling, but for the values that name the coupling", "program": "dft", "known_error": "In our tests on 11 crystals to which it gave over 7 eV, G₀W₀ from r²SCAN missed the measured band gap by 0.45 eV on average and by up to 0.9, and was too wide in all five oxides and too narrow in three of four fluorides."}, "notes": ["Those differ slightly, which adds to the error of any difference between the runs, and can by itself fail a check.", "For the gap with spin–orbit coupling, each band edge is moved as the coupling moves it in r²SCAN.", "Excitons absorb light below this gap: by some tens of meV in a covalent semiconductor, by up to several tenths of an eV in an oxide, and by 1 to 4 eV where molecular ions or separate groups, such as NO₂⁻ or VO₄³⁻, hold them.", "The DFT code gives the quasiparticle levels, and our own scripts extrapolate them in plane waves and k-points and interpolate them onto a denser mesh of k-points.", "Coordinates of k are in the reciprocal axes of the conventional cell."], "values": {"band_gap_eV": 8.68, "gap_type": "indirect, but nearly direct", "valence_top_at": "zone-boundary point k = (0, 0, 0.5)", "conduction_bottom_at": "Γ", "least_direct_gap_eV": 8.77, "least_direct_gap_at": "Γ", "numerical_error_eV": 0.1, "quasiparticle_weight_at_valence_top": 0.81, "quasiparticle_weight_at_conduction_bottom": 0.87, "gap_between_the_same_states_in_r²SCAN_eV": 6.25, "gap_between_the_same_states_with_bare_exchange_eV": 16.1, "band_gap_with_spin_orbit_eV": 8.68, "least_direct_gap_with_spin_orbit_eV": 8.77}, "structure": {"cell": {"a": 5.032, "b": 7.572, "c": 8.547, "alpha": 77.17, "beta": 77.73, "gamma": 87.36}, "sites": [["Ba", "1a", 0, 0, 0], ["Ba", "2i", 0.1211, 0.5798, 0.7341], ["Si", "2i", 0.2589, 0.1738, 0.5595], ["B", "2i", 0.3167, 0.7597, 0.296], ["B", "2i", 0.469, 0.3047, 0.9755], ["B", "2i", 0.4787, 0.0916, 0.253], ["O", "2i", 0.0287, 0.7267, 0.3888], ["O", "2i", 0.2003, 0.3242, 0.9943], ["O", "2i", 0.2786, 0.972, 0.6724], ["O", "2i", 0.2847, 0.1783, 0.3665], ["O", "2i", 0.3551, 0.6391, 0.1784], ["O", "2i", 0.3655, 0.9451, 0.2048], ["O", "2i", 0.4041, 0.7715, 0.8954], ["O", "2i", 0.4987, 0.7057, 0.4147]], "relaxed_in": "r²SCAN", "starting_structure": "a measured one from the Crystallography Open Database"}, "ground_state": {"method": "r²SCAN", "program": "dft", "energy_above_hull_meV_per_atom": 0, "band_gap_eV": 6.25, "magnetic_order": "none"}, "notes_on_the_results": {"notes": ["On 16 k-points, with the screening and the empty bands cut off at 100 eV, G₀W₀'s gap is an unconverged 8.07 eV. Extrapolating the mesh, from 8 and 16 points, changes that by 0.00 eV. Extrapolating the basis, by runs with harder PAW files and cutoffs of up to 260 eV on a coarser mesh, and by a remainder that is fitted to higher cutoffs in small cells, changes it by +0.62 eV. The numerical error is about ±0.10 eV, mostly from the basis.", "Leaving out phonons usually makes so wide a gap wider than the real one, but G₀W₀ itself can fall short here, and the two errors then partly cancel: against measured gaps with the phonons' narrowing removed, G₀W₀ from r²SCAN was 0.3 eV too narrow in MgO and 0.9 in LiF.", "Spin–orbit coupling changes r²SCAN's gap by under 0.02 eV."]}, "run_times": {"this_property": ["G₀W₀@r²SCAN quasiparticle energies with their ground state, 2 runs (27 atoms, 781 bands, 100 eV screening cutoff): 12 s (2 k-points) and 40 s (8 k-points) on 4 vCPUs (AMD EPYC).", "G₀W₀@r²SCAN quasiparticle energies with their ground state (27 atoms, 16 k-points, 781 bands, 100 eV screening cutoff): 30 s on 16 vCPUs (AMD EPYC).", "G₀W₀@r²SCAN quasiparticle energies with their ground state, 2 runs (27 atoms, 2 k-points): 1.8 min (834 bands, 105 eV screening cutoff) and 16 min (1,569 bands, 165 eV screening cutoff) on 4 vCPUs (AMD EPYC).", "G₀W₀@r²SCAN quasiparticle energies with their ground state (27 atoms, 2 k-points, 3,030 bands, 260 eV screening cutoff): 6.1 min on 16 vCPUs (AMD EPYC).", "r²SCAN single point with band energies (27 atoms, 36 k-points, bands at 6 k-points): 19 s on 4 vCPUs (AMD EPYC).", "r²SCAN+SOC single point with band energies (27 atoms, 36 k-points, with a search for the band edges over many further k-points): 26 s on 16 vCPUs (AMD EPYC).", "Together these used 3.1 vCPU-hours."]}}